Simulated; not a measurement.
{"formula": "Tb3ONSe2", "space_group": "C2/m", "property": "point defect", "of": {"defect": "Se vacancy", "site": ["Se", "4i", 0.3702, 0, 0.5289]}, "method": {"name": "r²SCAN supercell at one k-point, searched from several starting structures in PBEsol, relaxed in VASP, given its energies by single points in our DFT code, corrected for its size, and set against HSE06's band edges", "program": "VASP 6.6.1 for the supercells' structures, with our DFT code for their energies, our DFT code for the band edges and the permittivity, and pydefect 0.10.1 for the correction", "known_error": "Seven anion vacancies' levels were 0.6 eV from measured ones on average; formation energies were 0.5 eV off for Schottky and Frenkel pairs, nearly all in halides, and a like calculation of neutral oxygen vacancies was 0.8 eV off. All those tests but the oxygen vacancies' had VASP's energies for the supercells, and not our DFT code's. The cells weren't relaxed again in our DFT code, which would usually change the energies only slightly. A capture's relaxation and emission peak are more sensitive to that."}, "notes": ["Aligned by the mean electrostatic potential, HSE06's valence-band top lies 0.35 eV below r²SCAN's, and its conduction-band bottom 0.13 eV above r²SCAN's, whose gap is 2.45 eV with the supercell's settings. The 4f electrons of Tb are held in the core, so any band edge, level or trapping that they would bring is left out. Unless it is said below, a deep level stays put while those edges move, so its depth changes by that edge's shift.", "The remaining notes are on the crystal's structure and ground state.", "Tb is calculated as trivalent, with its 4f electrons held in the core, so their moment and levels are left out. Its PAW file is pslibrary's, regenerated with an added f projector that was set by agreement with VASP.", "Tb's filled 4f level can really lie above the anions' bands, and narrow the gap greatly.", "The gap in r²SCAN is usually too narrow, unless a real 4f level lies inside it."], "caution": "Some of these results are doubtful; see the notes after them.", "values": {"host_band_gap_eV": 2.94, "stable_charges": [2, 1, 0], "further_charges_may_be_stable": true, "transition_levels": [{"charges": "+2/+1", "above_valence_band_eV": 1.57, "below_conduction_band_eV": 1.36}, {"charges": "+1/0", "above_valence_band_eV": 2.33, "below_conduction_band_eV": 0.6}], "formation_energy_with_fermi_level_at_valence_band_top_eV": {"+2": -2.02, "+1": -0.45, "0": 1.88}, "formation_energy_with_fermi_level_in_mid_gap_eV": 0.91, "growth_for_these_energies": {"favours_the_defect": "most", "chemical_potentials_from_elements_at_0_K_eV": {"Se": -3.03}, "in_equilibrium_with": ["solid Tb₄N₂Se₃ from the Materials Project", "solid TbN from the Materials Project", "solid Tb₅Se₆ from Alexandria"]}, "opposite_growth": {"chemical_potentials_from_elements_at_0_K_eV": {"Se": -1.68}, "in_equilibrium_with": ["N₂ gas at 1000 K and 1 bar", "solid Tb₄N₂Se₃ from the Materials Project", "solid Tb₃NSe₃ (structure by analogy)"], "adds_to_formation_energy_eV": 1.35}, "unpaired_electrons": {"+2": 0, "+1": 1, "0": 0}, "capture_of_a_carrier": {"charge_before": 1, "captures": "hole", "zero_phonon_line_eV": 1.57, "relaxation_energy_eV": null, "mean_phonon_energy_meV": null, "huang_rhys_factor": null, "classical_barrier_to_nonradiative_capture_eV": null, "emission_peak_if_radiative_eV": null, "emission_width_at_300_K_eV": null}}, "structure": {"cell": {"a": 15.548, "b": 3.914, "c": 9.753, "beta": 98.17}, "sites": [["Tb", "4i", 0.0476, 0, 0.2586], ["Tb", "4i", 0.1943, 0, 0.675], ["Tb", "4i", 0.3926, 0, 0.0555], ["O", "4i", 0.4627, 0, 0.8623], ["N", "4i", 0.0952, 0, 0.811], ["Se", "4i", 0.2141, 0, 0.1497], ["Se", "4i", 0.3702, 0, 0.5289]], "relaxed_in": "r²SCAN", "starting_structure": "a calculated one from the Materials Project"}, "ground_state": {"method": "r²SCAN", "program": "our DFT code", "energy_above_hull_meV_per_atom": 2, "magnetic_order_without_4f_moments": "none"}, "notes_on_the_results": {"notes": ["Charges from +2 to 0 were calculated, in a supercell of 56 atoms whose images lie 9.7 Å apart. There, at one mean-value k-point, away from Γ, VASP relaxed eight defect structures with PBEsol, and then, with r²SCAN, the best at each charge that the defect held. A relaxation stops, often at its first step in the second functional, once it is predicted to gain under 4 meV more in the first or 8 meV in the second, and that gain is counted. One that runs out of steps may have up to 50 meV left. The size correction (after Kumagai and Oba) uses a static permittivity of 13.0 to 16.6 by axis. Of two sites it is on the one that is lowest at a charge of +2, by 0.08 eV in PBEsol. Its other charges were started only there, and on another site its levels may differ.", "The formation energies and levels are from single points in our DFT code with r²SCAN, at the same k-point, on the structures that VASP relaxed: the perfect cell's and the defect's at charges of +2, +1 and 0. The elements' energies are our DFT code's too, as the chemical potentials are. The structures, the spins, the orbitals that decide which states count and the relaxation that follows a capture are VASP's. So are r²SCAN's own gap and band edges above. Our DFT code holds the 4f electrons of Tb in the core too, with an f projector that was set by agreement with VASP.", "At a charge of +2, one Se atom nearby moves 1.2 Å, to lie between two empty sites, and then has 6 Tb at 3.10 to 3.53 Å, 1 O at 3.55 Å and 2 N at 3.61 Å. At a charge of +1, with one unpaired electron and 50% of the atoms' spin on two Tb, its 5 nearest Tb (at first 2.87 to 3.26 Å away) move about 0.05 Å outwards, and its nearest O (at first 3.36 Å away) moves about 0.1 Å inwards. At a charge of 0, its 5 nearest Tb (at first 2.87 to 3.26 Å away) move by under 0.05 Å on average, and its nearest O (at first 3.36 Å away) moves about 0.05 Å inwards.", "The competing phases have Tb only as trivalent, so a real phase with another valence could raise the defect's least cost. These energies put the crystal 2 meV per atom above its competing phases of other formulas, which is within the functional's error, so it is taken as level with them, which narrows the chemical potentials' range or fixes them.", "At a charge of +1 the defect can capture a hole from the valence-band top, which frees 1.57 eV. The energy that the atoms then give to phonons is too sensitive to the small forces that were left on the initial structure, so it isn't given, and nor is what follows from it. Any error in HSE06's gap passes into these energies.", "No run was made at a negative charge, since the search stops where PBEsol shows no level of the defect's own for more electrons, so such a state isn't ruled out.", "N₂ and O₂ are taken as no richer than at 1000 K and 1 bar, and all else is at 0 K. With the Fermi level less than 1.01 eV above the valence-band top its energy is below zero, so it would form until it had pushed the Fermi level back.", "Only the nearest neighbours are listed, so longer bonds may be left out. HSE06 often makes so wide a gap too narrow, by a few tenths of an eV or, in the widest, by over 2 eV, so levels may lie further from one edge or both than is given, and one just inside the true gap may be missed. The edges' error also passes into the formation energies of charged states, and of those with a shallow or localised carrier."]}, "run_times": {"this_property": ["Our DFT code, r²SCAN single point (14 atoms, 36 k-points): 11 s on 4 vCPUs (AMD EPYC).", "Our DFT code, HSE06 single point with band energies (14 atoms, 36 k-points, bands at 2 k-points): 2.6 min on 16 vCPUs (AMD EPYC).", "Our DFT code, r²SCAN single point with band energies (14 atoms, 81 k-points, bands at 4 k-points): 24 s on 4 vCPUs (AMD EPYC).", "Our DFT code, r²SCAN DFPT Γ-point phonons, permittivity and Born charges with their ground state (14 atoms, 60 k-points, 768-point k-mesh for the field's response in a reduced basis): 24 min on 16 vCPUs (AMD EPYC).", "pydefect, finite-size charge corrections, 9 runs: 2 to 3 s each on 4 vCPUs, summing to 20 s.", "Our DFT code, r²SCAN single point, 4 runs (1 k-point): from 14 s (56 atoms) to 37 s (55 atoms, spin-polarised, charged cell) on 16 vCPUs (Intel Xeon), summing to 1.9 min.", "Its runs, timed or not, include those on the perfect crystal, and any on an element, but not those behind its hull of competing phases."]}}